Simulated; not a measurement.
{"series": "Mn on Si's site in different crystals, at a charge of 0, as a scatterer of heat", "what_changes": "the host, in order of its own conductivity", "about": "These values are gathered from the members' own records, and the series may have further members that aren't given here. A pair of members is compared in the methods that have both. The methods disagree on it if two put it in opposite orders, each by more than any stated margin, and it's otherwise too close to tell if one is within that margin. Signs are counted likewise. A percentage is null where the mean size is within the margin. Agreement between methods doesn't show that they're right.", "quantities": [{"quantity": "the thermal resistivity that 1e20 defects per cm³ add at 300 K, in m K/kW", "methods_and_checks": ["Each value is from VASP's force constants in that method, our T-matrix for one defect, and phono3py's Boltzmann equation, with our own sum over the three lowest branches. HSE06 and PBEsol take part of their force constants from r²SCAN, so the three aren't independent. Scattering by free carriers is left out, and for dopants that give them the measured added resistivity is typically four times r²SCAN's. For other impurities r²SCAN's is typically off by a factor of 1.6, either way. Both missed our pass mark of 1.5. Defects nearly always lower the conductivity, so the tally of signs says little here."], "members": [{"member": "ordered SiGe", "note": "It's rough in every method, for a reason that its own record gives.", "r²SCAN": 24.0, "HSE06": 22.1, "PBEsol": 27.2}, {"member": "Si", "note": "It's rough in every method, for a reason that its own record gives.", "r²SCAN": 21.1, "HSE06": 18.2, "PBEsol": 28.2}, {"member": "3C-SiC", "note": "It's rough in r²SCAN and HSE06, for a reason that its own record gives.", "r²SCAN": 10.9, "HSE06": 10.1}], "agreement": {"all methods": {"on_each_member's_sign": {"agree": 3, "disagree": 0}, "on_each_pair's_order": {"agree": 2, "disagree": 1}}, "HSE06 against r²SCAN": {"on_each_member's_sign": {"agree": 3, "disagree": 0}, "on_each_pair's_order": {"agree": 3, "disagree": 0}, "mean_difference": -1.87, "mean_absolute_difference_as_percent_of_the_mean_size": 10.0, "mean_absolute_difference_in_changes_between_members_as_percent_of_their_mean_size": 16.0}, "PBEsol against r²SCAN": {"on_each_member's_sign": {"agree": 2, "disagree": 0}, "on_each_pair's_order": {"agree": 0, "disagree": 1}, "mean_difference": 5.15, "mean_absolute_difference_as_percent_of_the_mean_size": 22.8, "mean_absolute_difference_in_changes_between_members_as_percent_of_their_mean_size": 134.5}}}, {"quantity": "the fall in the conductivity, as a mean over directions, at 300 K with 1e20 defects per cm³, in per cent", "methods_and_checks": ["Each value is from VASP's force constants in that method, our T-matrix for one defect, and phono3py's Boltzmann equation, with our own sum over the three lowest branches. HSE06 and PBEsol take part of their force constants from r²SCAN, so the three aren't independent. Scattering by free carriers is left out, and for dopants that give them the measured added resistivity is typically four times r²SCAN's. For other impurities r²SCAN's is typically off by a factor of 1.6, either way. Both missed our pass mark of 1.5. Defects nearly always lower the conductivity, so the tally of signs says little here."], "members": [{"member": "ordered SiGe", "note": "It's rough in every method, for a reason that its own record gives.", "r²SCAN": 75.5, "HSE06": 74.6, "PBEsol": 74.5}, {"member": "Si", "note": "It's rough in every method, for a reason that its own record gives.", "r²SCAN": 77.0, "HSE06": 75.3, "PBEsol": 78.2}, {"member": "3C-SiC", "note": "It's rough in r²SCAN and HSE06, for a reason that its own record gives.", "r²SCAN": 83.9, "HSE06": 84.0}], "agreement": {"margin": 1.0, "all methods": {"on_each_member's_sign": {"agree": 3, "disagree": 0}, "on_each_pair's_order": {"agree": 2, "disagree": 0, "too_close_to_tell": 1}}, "HSE06 against r²SCAN": {"on_each_member's_sign": {"agree": 3, "disagree": 0}, "on_each_pair's_order": {"agree": 2, "disagree": 0, "too_close_to_tell": 1}, "mean_difference": -0.833, "mean_absolute_difference_as_percent_of_the_mean_size": 1.1, "mean_absolute_difference_in_changes_between_members_as_percent_of_their_mean_size": 21.4}, "PBEsol against r²SCAN": {"on_each_member's_sign": {"agree": 2, "disagree": 0}, "on_each_pair's_order": {"agree": 1, "disagree": 0}, "mean_difference": 0.1, "mean_absolute_difference_as_percent_of_the_mean_size": 1.4, "mean_absolute_difference_in_changes_between_members_as_percent_of_their_mean_size": 146.7}}}, {"quantity": "the guest's mean stiffness against being moved alone, as a change in per cent from that of the atom that it replaces", "methods_and_checks": ["Each value is from VASP's force constants in that method, our T-matrix for one defect, and phono3py's Boltzmann equation, with our own sum over the three lowest branches. HSE06 and PBEsol take part of their force constants from r²SCAN, so the three aren't independent. Scattering by free carriers is left out, and for dopants that give them the measured added resistivity is typically four times r²SCAN's. For other impurities r²SCAN's is typically off by a factor of 1.6, either way. Both missed our pass mark of 1.5."], "members": [{"member": "ordered SiGe", "note": "It's rough in every method, for a reason that its own record gives.", "r²SCAN": -31.0, "HSE06": -40.0, "PBEsol": -22.0}, {"member": "Si", "note": "It's rough in every method, for a reason that its own record gives.", "r²SCAN": -33.0, "HSE06": -43.0, "PBEsol": -26.0}, {"member": "3C-SiC", "note": "It's rough in r²SCAN and HSE06, for a reason that its own record gives.", "r²SCAN": -27.0, "HSE06": -32.0}], "agreement": {"margin": 2.0, "all methods": {"on_each_member's_sign": {"agree": 3, "disagree": 0}, "on_each_pair's_order": {"agree": 2, "disagree": 0, "too_close_to_tell": 1}}, "HSE06 against r²SCAN": {"on_each_member's_sign": {"agree": 3, "disagree": 0}, "on_each_pair's_order": {"agree": 2, "disagree": 0, "too_close_to_tell": 1}, "mean_difference": -8.0, "mean_absolute_difference_as_percent_of_the_mean_size": 26.4, "mean_absolute_difference_in_changes_between_members_as_percent_of_their_mean_size": 83.3}, "PBEsol against r²SCAN": {"on_each_member's_sign": {"agree": 2, "disagree": 0}, "on_each_pair's_order": {"agree": 0, "disagree": 0, "too_close_to_tell": 1}, "mean_difference": 8.0, "mean_absolute_difference_as_percent_of_the_mean_size": 25.0, "mean_absolute_difference_in_changes_between_members_as_percent_of_their_mean_size": null}}}]}